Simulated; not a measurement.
{"formula": "MnSnSb2O8", "space_group": "Cmmm", "property": "lattice thermal conductivity", "of": {"temperature_K": 600}, "method": {"name": "the phonons' Boltzmann equation with three-phonon, four-phonon and isotope scattering but none by electrons or spins, and wave-like tunnelling between branches, on forces from r²SCAN+U", "program": "The DFT code, phono3py 4.13 and FourPhonon 1.3, with our own scripts for the force constants", "known_error": "In our test of r²SCAN near 300 K on 44 crystals that are bonded in three dimensions, it lay typically 13% above single crystals' measured values and 50% above polycrystals', and one in ten was off by a factor of 2. None of those was a metal or a magnet, or held hydrogen."}, "notes": ["The conductivity is a mean over directions, for the perfect lattice as it is at 0 K, whether or not that survives to this temperature.", "The force constants were fitted to the forces in 58 randomly displaced supercells, without the long-range forces of Born charges, which need a gap.", "The strongest bonds set the cubic forces' share, which says little of a loosely held atom.", "The carriers' medians are weighted by the heat that each mode carries, and that of the free path needn't be the product of the other two. These medians follow whichever modes still carry the heat, so more scattering can raise them.", "Branches are counted from the lowest at each wavevector.", "The phonons' mesh has 686 wavevectors, and a listed mode's share of the heat is that of all its equivalent wavevectors together. The modes nearest Γ also stand for the longer waves that the mesh misses, so their shares, and those of the lowest frequencies, depend on the mesh.", "Tunnelling between branches is in the conductivity, and is left out of the shares of the heat and of the medians.", "The crystal is taken as perfectly ordered, and any mixing of its elements on one kind of site, as in a solid solution, would usually lower the conductivity, and greatly if their masses differ widely.", "An element's sites are numbered in the order in which the structure lists them.", "The heat capacity and the diffusivity too are the vibrations' alone.", "The supercells' electrons are smeared by 0.2 eV, which weakens any anomaly that comes from the Fermi surface.", "Wavevectors q are in the reciprocal axes of the conventional cell.", "The values leave out spin–orbit coupling.", "The remaining notes are on the crystal's structure and ground state.", "r²SCAN+U can choose the wrong magnetic order, or give one to a crystal that really has none."], "caution": "Some of these results are doubtful; see the notes after them.", "structure": {"cell": {"a": 6.579, "b": 6.868, "c": 6.32}, "sites": [["Mn", "2a", 0, 0, 0], ["Sn", "2d", 0, 0, 0.5], ["Sb", "4l", 0, 0.5, 0.2468], ["O", "4i", 0, 0.3157, 0], ["O", "4j", 0, 0.3108, 0.5], ["O", "8o", 0.2038, 0, 0.2591]], "relaxed_in": "r²SCAN+U (U = 1.7 eV on Mn)", "starting_structure": "a calculated one from the Alexandria database"}, "values": {"conductivity_W_per_m_K": 11, "conductivity_by_axis_W_per_m_K": {"a": 13, "b": 7.4, "c": 14}, "isotopically_pure_conductivity_W_per_m_K": 11, "conductivity_in_100_nm_grains_W_per_m_K": 7.8, "conductivity_by_axis_within_one_100_nm_grain_W_per_m_K": {"a": 8.5, "b": 5.3, "c": 9.5}, "frequency_below_which_heat_is_carried_in_100_nm_grains_cm-1": {"50%": 108, "90%": 269}, "percent_of_heat_by_the_lowest_three_branches_in_100_nm_grains": 61, "lattice_thermal_diffusivity_mm2_per_s": 3.5, "isochoric_heat_capacity_MJ_per_m3_K": 3.2, "heat_carriers": {"median_free_path_nm": 30, "median_speed_km_per_s": 3.7, "median_lifetime_ps": 8.1, "percent_of_heat_capacity_that_carries_half_the_heat": 1.4}, "frequency_below_which_heat_is_carried_cm-1": {"50%": 87, "90%": 220}, "percent_of_heat_by_frequency_cm-1": {"0 to 50": 18, "50 to 100": 41, "100 to 150": 19, "150 to 200": 10, "200 to 250": 4, "250 to 300": 3, "over 300": 4}, "percent_of_heat_by_branch": {"1": 26, "2": 23, "3": 23, "4": 4, "5": 4, "6": 4, "7 to 36": 17}, "modes_that_carry_the_most_heat": [{"branch": 3, "at": "q = (1/7, 1/7, 0)", "equivalent_wavevectors": 4, "frequency_cm-1": 64, "speed_km_per_s": 7.6, "lifetime_ps": 24, "percent_of_heat": 3.2}, {"branch": 3, "at": "q = (1/7, 1/7, 1/7)", "equivalent_wavevectors": 8, "frequency_cm-1": 85, "speed_km_per_s": 7.0, "lifetime_ps": 13, "percent_of_heat": 2.6}, {"branch": 3, "at": "q = (0, 0, 1/7)", "equivalent_wavevectors": 2, "frequency_cm-1": 58, "speed_km_per_s": 7.6, "lifetime_ps": 27, "percent_of_heat": 2.4}, {"branch": 3, "at": "q = (1/7, 0, 0)", "equivalent_wavevectors": 2, "frequency_cm-1": 61, "speed_km_per_s": 8.2, "lifetime_ps": 24, "percent_of_heat": 2.3}, {"branch": 3, "at": "q = (1/7, 0, 1/7)", "equivalent_wavevectors": 4, "frequency_cm-1": 81, "speed_km_per_s": 7.5, "lifetime_ps": 14, "percent_of_heat": 1.9}, {"branch": 2, "at": "q = (1/7, 0, 0)", "equivalent_wavevectors": 2, "frequency_cm-1": 30, "speed_km_per_s": 4.0, "lifetime_ps": 79, "percent_of_heat": 1.8}, {"branch": 3, "at": "q = (0, 1/7, 1/7)", "equivalent_wavevectors": 4, "frequency_cm-1": 70, "speed_km_per_s": 6.8, "lifetime_ps": 15, "percent_of_heat": 1.7}, {"branch": 2, "at": "q = (0, 0, 1/7)", "equivalent_wavevectors": 2, "frequency_cm-1": 31, "speed_km_per_s": 4.1, "lifetime_ps": 66, "percent_of_heat": 1.6}], "heat_capacity_weighted_anharmonic_linewidth_percent_of_frequency": 2.2, "cubic_forces_at_classical_thermal_displacements_percent_of_harmonic": 20, "four_phonon_percent_of_heat_carrying_phonons_scattering": 8, "tunnelling_percent_of_conductivity": 4}, "ground_state": {"method": "r²SCAN+U", "program": "dft", "energy_above_hull_meV_per_atom": 26, "magnetic_order": "antiferromagnetic"}, "notes_on_the_results": {"notes": ["The forces are those of the antiferromagnetic state that was calculated, at 0 K. Its spins or orbitals then have less symmetry than the crystal, so the fit averages the force constants over their domains, and misses the harmonic forces by 1.4%. Heat that the spins carry is left out, and so is their scattering of phonons. That scattering would lower the lattice's part, above all where the spins are disordered.", "In r²SCAN+U the crystal has no gap, or one of under 0.1 eV. Heat that electrons carry, which is most of a good metal's, is left out, and so is their scattering of phonons. In our test, InAs, InSb and black phosphorus, whose calculated gaps are under 0.1 eV, came within 13% of their measured conductivities. Cu, TiC and θ-TaN came within 15% of the lattice's part in published calculations that have that scattering, but W was 4 times as high. Al was about 2 to 3.5 times as high as published even without it. TiN, HfN, TaC and NbC, which were checked for their high values, were 4 to 9 times as high as published lattice parts.", "The conductivity would be 9% higher without four-phonon scattering, and 1% higher in the relaxation-time approximation.", "Our own correction for the longest sound waves, which phono3py's mesh samples poorly, gives 11% of the conductivity.", "The grains' walls are taken to scatter every phonon. The conductivity in grains includes 0.40 W/(m K) of tunnelling, which was calculated again with the walls' scattering added to the modes' widths. The values by axis within one grain include tunnelling.", "Tunnelling isn't calculated again for the mean values without four-phonon scattering and with one isotope of each element, but is held at 0.40 W/(m K).", "By the fitted force constants, the lowest optical mode at Γ is 112 cm⁻¹, with 100% of its kinetic energy on O (58% on O3 and 23% on O2); and the lowest mode of the waves that double the cell, at q = (0, 0, 1/2), is 77 cm⁻¹, moving the atoms mostly along b, with 44% of its kinetic energy on Sb, 41% on Sn and 15% on O. A mode can be low because its atoms are heavy, so these shares needn't show which atom is held most loosely.", "A separate calculation of its harmonic spectrum, by frozen waves, found no imaginary mode at its own wavevectors.", "The remaining notes are on the crystal's structure and ground state.", "The crystal comes out as a metal with its U, which suits insulators: a U favours moments, and an order of charges or orbitals that would open a gap can be missed."]}, "run_times": {"this_property": ["Drawing of randomly displaced supercells: 3 s on 4 vCPUs (AMD EPYC).", "r²SCAN+U single point, 62 runs (spin-polarised): from 54 s (72 atoms, 18 k-points) to 6.5 min (120 atoms, 36 k-points) on 16 vCPUs (AMD EPYC), summing to 2.3 h.", "phono3py and FourPhonon, phonon Boltzmann transport with three-phonon scattering and randomly sampled four-phonon processes, after a fit of force constants to given forces (12 atoms, 686 three-phonon q-points): 5.2 min on 16 vCPUs (AMD EPYC).", "Together these used 39 vCPU-hours."]}}